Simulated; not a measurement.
{"formula": "ZrMn3B2", "space_group": "P6/mmm", "property": "orbital make-up of the electronic states", "method": {"name": "r²SCAN, with Löwdin's projections of the states", "program": "our DFT code", "known_error": "In our tests on 61 crystals, our DFT code and VASP agreed within 0.05 eV on a centre and 1 point on a share nine times in ten, but another choice of orbitals often changes a share by 10 to 60% of itself, and typically moves a centre by 0.1 eV, or by 0.3 for an early metal's d and 0.7 for a metal's p."}, "notes": ["Our DFT code projects the states on free atoms' orbitals, made orthogonal by Löwdin's method, and our own script averages over energy, so counts and shares are approximate.", "A shell's centre is the mean energy of the middle 80% of its filled states, over all its element's atoms, and its marks are the means around their 10% and 90% points. Its count includes its share of the bonds, so a formally empty shell has one too.", "Energies are from the Fermi level, and states are counted down to −12 eV, or −17 for Zr 4d and B 2p. A shell may have gaps between its marks, so its centre is a mean and needn't be a level. Weight in a distant band can pull a mark far out, and the centre too.", "Densities of states are of both spins, and are converged to about 5%, except beside narrow peaks and in dips. Those at the Fermi level are averaged over about 0.1 eV, so beside a steep edge they take in its tail.", "The rest of the states lies in shells that aren't named, such as most elements' outer s, or in no orbital, as between the atoms. Most metals' empty p shells aren't projected on, so their neighbours' counts and shares take in part of that weight.", "The remaining notes are on the crystal's structure and ground state.", "r²SCAN can give a metal moments that are too large, or that the real one lacks, and can choose the wrong order."], "caution": "The crystal's structure or ground state is in some doubt; see the notes after the results.", "structure": {"cell": {"a": 5.027, "c": 3.117}, "sites": [["Zr", "1a", 0, 0, 0], ["Mn", "3g", 0.5, 0, 0.5], ["B", "2c", "1/3", "2/3", 0]], "relaxed_in": "r²SCAN", "starting_structure": "a calculated one from the Alexandria database"}, "values": {"filled_shells": {"Zr 4d": {"electrons_per_atom": 3.0, "centre_eV": -2.38, "lower_mark_eV": -5.7, "upper_mark_eV": -0.5}, "Mn 3d": {"electrons_per_atom": 5.8, "centre_eV": -2.36, "lower_mark_eV": -4.8, "upper_mark_eV": -0.7}, "B 2p": {"electrons_per_atom": 2.7, "centre_eV": -3.55, "lower_mark_eV": -6.0, "upper_mark_eV": -1.5}}, "states_at_the_fermi_level_per_eV_per_atom": 0.42, "mean_states_per_eV_per_atom_in_ranges_from_the_fermi_level": {"−1.5 to 0 eV": 0.76, "−0.3 to 0 eV": 0.45, "0 to 0.3 eV": 0.34, "0 to 1.5 eV": 0.63}, "shares_at_the_fermi_level_percent": {"Mn 3d": 70, "Zr 4d": 18, "B 2p": 7, "the rest": 6}, "states_at_the_fermi_level_per_eV_per_atom_of_its_element": {"Zr 4d": 0.45, "Mn 3d": 0.59, "B 2p": 0.083}}, "ground_state": {"method": "r²SCAN", "program": "our DFT code", "energy_above_hull_meV_per_atom": 152, "magnetic_order": "ferromagnetic"}, "notes_on_the_results": {"notes": ["Within 1.5 eV of the Fermi level the density of states, per eV and atom and averaged over about 0.1 eV, is highest (1.25) at the upper end of that range. Within 1.5 eV of the Fermi level it is lowest (0.29) at +0.25 eV.", "The remaining notes are on the crystal's structure and ground state.", "Another structure of this formula, one built by analogy in space group R-3m, lies 6 meV per atom below the crystal."]}, "run_times": {"this_property": ["Our DFT code, r²SCAN single point with density of states (6 atoms, 704 k-points, 4,725-point k-mesh for the density of states, spin-polarised): 18 s on 16 vCPUs (Intel Xeon)."]}}